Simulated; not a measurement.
{"formula": "C7H14Cl2O3", "space_group": "Pmn2_1", "property": "Bader charges", "method": {"name": "r²SCAN+rVV10, with Bader's analysis of the density", "program": "our DFT code", "known_error": "In our tests on over 100 crystals, our DFT code's and VASP's mean charges of an element differed by 0.01 e in the median, and by about 0.3 e at most, in perchlorates, where our DFT code's match a calculation with all the electrons."}, "notes": ["Sites are numbered by element in the order of the structure's list, and are given only where an element's atoms differ by 0.05 e or more.", "A Bader charge is not an oxidation state: in a salt it's usually smaller, and in an alloy it also counts how the atoms share the space.", "Our own script averages the atoms' charges, and gives any maximum of the density on a bond between two like atoms of a non-metal or metalloid to those atoms.", "The remaining notes are on the crystal's structure and ground state.", "In a crystal of molecules, the gap in r²SCAN+rVV10 was typically 35 to 45% narrower than by G₀W₀ in our tests."], "values": {"mean_charges_e": {"C": 0.44, "H": 0.06, "O": -1.13, "Cl": -0.25}, "charges_of_unlike_sites_e": {"C1": 0.19, "C2": 1.0, "C3": -0.02, "C4": 0.98, "C5": -0.02, "H1": 0.13, "H2": 0.18, "H3": 0.03, "H4": 0.03, "H5": 0.04, "H6": 0.04, "H7": 0.04, "H8": 0.03, "H9": 0.06}, "mean_basin_volumes_Å3": {"C": 7.9, "H": 6.4, "O": 13.5, "Cl": 31.0}}, "structure": {"cell": {"a": 11.342, "b": 10.384, "c": 4.221}, "sites": [["C", "2a", 0, 0.0418, 0], ["C", "2a", 0, 0.5835, 0.378], ["C", "2a", 0, 0.7205, 0.2648], ["C", "4b", 0.1027, 0.3914, 0.3833], ["C", "4b", 0.2103, 0.3224, 0.2674], ["H", "2a", 0, -0.0246, 0.1976], ["H", "2a", 0, 0.1417, 0.076], ["H", "2a", 0, 0.5775, 0.639], ["H", "2a", 0, 0.7247, 0.0065], ["H", "4b", 0.0784, 0.7696, 0.3536], ["H", "4b", 0.0989, 0.3962, 0.6439], ["H", "4b", 0.2115, 0.2246, 0.3615], ["H", "4b", 0.2112, 0.3186, 0.0093], ["H", "4b", 0.2115, 0.6265, 0.8496], ["O", "2a", 0, 0.3262, 0.2759], ["O", "4b", 0.102, 0.5194, 0.2656], ["Cl", "4b", 0.1301, 0.0138, 0.7748]], "relaxed_in": "r²SCAN+rVV10", "starting_structure": "a measured one from the Crystallography Open Database"}, "ground_state": {"method": "r²SCAN+rVV10", "program": "our DFT code", "energy_above_hull_meV_per_atom": 187, "magnetic_order": "none"}, "notes_on_the_results": {"notes": ["The remaining notes are on the crystal's structure and ground state.", "Its volume ends 8% smaller than in the measured structure from which it began. The calculation leaves out thermal and zero-point expansion."]}, "run_times": {"this_property": ["Our DFT code, r²SCAN+rVV10 single point with Bader charges (52 atoms, 84 k-points): 20 s on 16 vCPUs (Intel Xeon)."]}}